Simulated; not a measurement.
{"formula": "Tc2O5F4", "space_group": "P2_1/c", "property": "band gap", "method": {"name": "HSE06, without phonons or spin–orbit coupling, but for the values that name the coupling", "program": "dft", "known_error": "In our tests on 25 oxides of early transition metals to which it gave 2 to 4 eV, HSE06 missed the measured gap, mostly an edge of absorption, by 0.4 eV on average, and was usually too wide."}, "notes": ["Coordinates of k are in the reciprocal axes of the conventional cell."], "values": {"band_gap_eV": 3.48, "gap_type": "indirect", "valence_top_at": "zone-boundary point k = (0.5, 0, −0.5)", "conduction_bottom_at": "zone-boundary point k = (0.5, 0.5, 0)", "least_direct_gap_eV": 3.52, "least_direct_gap_at": "zone-boundary point k = (0.5, 0.5, 0)", "band_gap_with_spin_orbit_eV": 3.45}, "structure": {"cell": {"a": 7.974, "b": 14.567, "c": 5.241, "beta": 90.87}, "sites": [["Tc", "4e", 0.1236, 0.1242, 0.1772], ["Tc", "4e", 0.375, 0.643, 0.9845], ["O", "4e", 0.0512, 0.5942, 0.4844], ["O", "4e", 0.1466, 0.0548, 0.4301], ["O", "4e", 0.2892, 0.1072, 0.9905], ["O", "4e", 0.3874, 0.5939, 0.7019], ["O", "4e", 0.3981, 0.5557, 0.1833], ["F", "4e", 0.1113, 0.2454, 0.2759], ["F", "4e", 0.1452, 0.6559, 0.9926], ["F", "4e", 0.3472, 0.7299, 0.3015], ["F", "4e", 0.409, 0.1884, 0.487]], "relaxed_in": "r²SCAN+rVV10", "starting_structure": "a measured one from the Crystallography Open Database"}, "ground_state": {"method": "r²SCAN+rVV10", "program": "dft", "energy_above_hull_meV_per_atom": 6, "band_gap_eV": 2.4, "magnetic_order": "none"}, "notes_on_the_results": {"notes": ["The gap with spin–orbit coupling is HSE06's, less the 0.03 eV that the coupling takes from the gap in r²SCAN on this structure."]}, "run_times": {"this_property": ["HSE06 single point with band energies (44 atoms, 24 k-points, bands at 5 k-points): 51 s on 32 vCPUs (AMD EPYC).", "r²SCAN single point, 2 runs (44 atoms): 17 s (24 k-points) and 30 s (72 k-points) on 16 vCPUs (AMD EPYC).", "r²SCAN single point with band energies, 2 runs (44 atoms, 24 k-points): 20 s (bands at 27 k-points) and 36 s (bands at 57 k-points) on 16 vCPUs (AMD EPYC).", "r²SCAN+SOC single point with band energies (44 atoms, 24 k-points, with a search for the band edges over many further k-points): 43 s on 16 vCPUs (AMD EPYC).", "Together these used 66 vCPU-minutes.", "Of these, the runs added for a study of the band edges with spin–orbit coupling (methods run: r²SCAN, r²SCAN+SOC) used 39 vCPU-minutes.", "A calculation may also rest on runs that weren't added for it."]}}